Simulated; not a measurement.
{"formula": "Zr6AuTe2", "space_group": "P-62m", "property": "Bader charges", "method": {"name": "r²SCAN, with Bader's analysis of the density", "program": "our DFT code", "known_error": "In our tests on over 100 crystals, our DFT code's and VASP's mean charges of an element differed by 0.01 e in the median, and by about 0.3 e at most, in perchlorates, where our DFT code's match a calculation with all the electrons."}, "notes": ["Sites are numbered by element in the order of the structure's list, and are given only where an element's atoms differ by 0.05 e or more.", "A Bader charge is not an oxidation state: in a salt it's usually smaller, and in an alloy it also counts how the atoms share the space.", "Our own script averages the atoms' charges, and gives any maximum of the density on a bond between two like atoms of a non-metal or metalloid to those atoms.", "Electrons between the atoms, as in an electride, count as an atom's unless the density has a maximum there.", "The values leave out spin–orbit coupling."], "values": {"mean_charges_e": {"Zr": 0.99, "Au": -2.42, "Te": -1.77}, "charges_of_unlike_sites_e": {"Zr1": 0.87, "Zr2": 1.11}, "mean_basin_volumes_Å3": {"Zr": 18.3, "Au": 28.0, "Te": 31.1}}, "structure": {"cell": {"a": 7.727, "c": 3.87}, "sites": [["Zr", "3f", 0.4105, 0, 0], ["Zr", "3g", 0.7489, 0, 0.5], ["Au", "1a", 0, 0, 0], ["Te", "2d", "1/3", "2/3", 0.5]], "relaxed_in": "r²SCAN", "starting_structure": "a calculated one from the Alexandria database"}, "ground_state": {"method": "r²SCAN", "program": "our DFT code", "energy_above_hull_meV_per_atom": 0, "magnetic_order": "none"}, "run_times": {"this_property": ["Our DFT code, r²SCAN single point with Bader charges (9 atoms, 637 k-points): 37 s on 4 vCPUs (AMD EPYC)."]}}